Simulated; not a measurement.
{"formula": "SrAu2Se2", "space_group": "I4_1/amd", "property": "lattice thermal conductivity", "of": {"temperature_K": 600}, "method": {"name": "the phonons' Boltzmann equation with three-phonon, four-phonon and isotope scattering, and wave-like tunnelling between branches, on forces from r²SCAN+rVV10", "program": "The DFT code, phono3py 4.13 and FourPhonon 1.3, with our own scripts for the force constants", "known_error": "In our tests near 300 K, some in PBEsol, crystals that were too anharmonic for this method or had imaginary modes came out at 0.3 to 4 times the measured value."}, "notes": ["The crystal is taken as perfectly ordered, and any mixing of its elements on one kind of site, as in a solid solution, would usually lower the conductivity, and greatly if their masses differ widely.", "Wavevectors q are in the reciprocal axes of the conventional cell.", "The values leave out spin–orbit coupling.", "The remaining notes are on the crystal's structure and ground state.", "The gap in r²SCAN+rVV10 is typically 20 to 30% too narrow, by our tests.", "With spin–orbit coupling a gap in r²SCAN+rVV10 is usually too narrow, so it needn't be nearer the real one than the gap without."], "caution": "Some of these results are doubtful; see the notes after them.", "structure": {"origin_choice": 2, "cell": {"a": 6.272, "c": 13.273}, "sites": [["Sr", "4a", 0, 0.75, 0.125], ["Au", "8d", 0, 0, 0.5], ["Se", "8e", 0, 0.25, 0.1098]], "relaxed_in": "r²SCAN+rVV10", "starting_structure": "a calculated one, made by putting other elements into a structure from the Materials Project or the Crystallography Open Database and relaxing it with the learned potential PET-OMat"}, "values": {"conductivity_W_per_m_K": null}, "ground_state": {"method": "r²SCAN+rVV10", "program": "dft", "energy_above_hull_meV_per_atom": 64, "magnetic_order": "none"}, "notes_on_the_results": {"notes": ["The conductivity isn't settled, since in displacements as large as thermal motion's at 600 K the cubic forces are 36.6% of the harmonic ones, and we trust force constants of the lattice at rest only up to 30%. The fitted force constants give no imaginary phonon.", "Its phonons' widths are on average 13.4% of their frequencies, where we trust this perturbation theory only up to 8%. Without four-phonon scattering, whose calculated rates are unsure once they are so high, the mean width would be 4.8%. The solution itself came to 0.58 W/(m K), as a mean over directions. That and the figures below may be far off, and count as no values. In our tests, crystals that were too anharmonic mostly came out at 0.4 to 0.9 times their measured conductivities, but CuI at 4 times. The force constants were fitted to the forces in 82 randomly displaced supercells, with Born charges found by perturbation theory with r²SCAN.", "By direction, the solution came to 0.72 W/(m K) in the plane of a and b, and 0.30 along c.", "The heat capacity is 1.57 MJ/(m³ K). In displacements as large as classical thermal motion's, the cubic forces are 37% of the harmonic ones. The strongest bonds set that figure, which says little of a loosely held atom. Over all the modes, most of which carry little heat, the phonons' widths are on average 13.4% of their frequencies, and would be 4.8% without four-phonon scattering. Four-phonon collisions make 41% of the scattering of those that carry the heat.", "Half of the heat is carried by phonons below 65 cm⁻¹, and nine tenths below 131, in a spectrum that reaches 257. Half is carried by free paths of over 1.7 nm, in modes that hold 6.2% of the heat capacity. Half is carried by phonons that are faster than 1.7 km/s, and half by those that live longer than 0.73 ps. These medians follow whichever modes still carry the heat, so more scattering can raise them. Those figures are of the mean over directions. In the worst one, half of the heat is carried by modes that hold 1.0% of the heat capacity, and the carriers' velocities have a median component that way of 0.69 km/s, and their lifetimes a median of 1.8 ps. In the best, those are 2.6%, 1.6 km/s and 0.70 ps.", "By frequency, in steps of 20 cm⁻¹ from zero, the shares of the heat are 16, 16, 10, 26, 15, 5, 6 and 3%, with 4% above 160. By branch, counted from the lowest at each wavevector, the first 6 carry 9, 8, 5, 5, 1 and 1%, and the other 24 together 70%.", "These are the 8 modes with the largest shares of the heat on this mesh of 810 wavevectors, each with its number of equivalent wavevectors, its frequency, speed and lifetime, and their joint share: branch 2 at q = (1/9, 0, 0), ×4, 5 cm⁻¹, 0.84 km/s, 65 ps, 1.9%; branch 1 at q = (1/9, 0, 0), ×4, 5 cm⁻¹, 1.2 km/s, 21 ps, 1.2%; branch 13 at q = (1/3, 2/9, 3/5), ×16, 62 cm⁻¹, 3.3 km/s, 0.87 ps, 1.0%; branch 13 at q = (1/3, 2/9, 4/5), ×16, 61 cm⁻¹, 3.3 km/s, 0.86 ps, 0.9%; branch 13 at q = (1/3, 2/9, 2/5), ×16, 63 cm⁻¹, 3.3 km/s, 0.84 ps, 0.9%; branch 13 at q = (5/9, 2/9, 1/5), ×16, 64 cm⁻¹, 3.2 km/s, 0.89 ps, 0.9%; branch 14 at q = (4/9, 2/9, 1/5), ×16, 67 cm⁻¹, 3.2 km/s, 0.85 ps, 0.9%; branch 3 at q = (1/9, 0, 1/5), ×8, 20 cm⁻¹, 2.4 km/s, 1.9 ps, 0.8%. The modes nearest Γ also stand for the longer waves that the mesh misses, so their shares, and those of the lowest frequencies, depend on the mesh. The four-phonon rates are sampled at random, so the lifetime and share of a mode that is scattered mostly that way can be far off.", "It would be 76% higher without four-phonon scattering, the same with one isotope of each element, and 4% lower by relaxation times, which treat every collision as resisting the flow. Tunnelling between modes gives 37% of it, or 0.21 W/(m K), which is left out of the shares of the heat above. Our own correction for the longest sound waves, which phono3py's mesh samples poorly, gives 2% of the conductivity. In grains of 100 nm, whose walls scatter every phonon, it is 0.57 W/(m K), or 98% as much. That includes 0.21 W/(m K) of tunnelling, which was calculated again with the walls' scattering added to the modes' widths. Of the heat in those grains, tunnelling aside, half is carried below 65 cm⁻¹ and nine tenths below 131, and the lowest three branches carry 21%. With tunnelling, the conductivity within such a grain is 0.70 W/(m K) along a, 0.70 along b and 0.30 along c. Tunnelling isn't calculated again for the mean values without four-phonon scattering and with one isotope of each element, but is held at 0.21 W/(m K).", "By the fitted force constants, the lowest optical mode at Γ is 30 cm⁻¹, moving the atoms mostly perpendicular to c, with 66% of its kinetic energy on Au, 18% on Sr and 16% on Se; and the lowest mode of the waves that double the cell, at the zone-boundary point q = (0, 0, 1), is 2 cm⁻¹, moving the atoms mostly perpendicular to c, with 45% of its kinetic energy on Sr, 41% on Se and 14% on Au. Under 40 cm⁻¹ the fit can be off by tens of cm⁻¹, and can hide a weak instability. A mode can be low because its atoms are heavy, so these shares needn't show which atom is held most loosely.", "At 600 K its phonons are strongly damped. Heat then also shifts their frequencies, which is left out, and can change the value by a third or more.", "Its harmonic spectrum, by frozen waves, leaves it unsettled whether any mode is imaginary. The lowest came out at 4i cm⁻¹ at the zone-boundary point q = (0, 0, 1)."]}, "run_times": {"this_property": ["Drawing of randomly displaced supercells: 1 s on 4 vCPUs (AMD EPYC).", "r²SCAN+rVV10 single point, 74 runs: from 9 s (30 atoms, 2×2×2 k-mesh) to 47 s (50 atoms, 9 k-points) on 16 vCPUs, summing to 20 min.", "r²SCAN+rVV10 single point, 12 runs: from 23 s (30 atoms, 6 k-points) to 27 s (40 atoms, 4 k-points) on 4 vCPUs (AMD EPYC), summing to 5.0 min.", "r²SCAN DFPT permittivity and Born charges with their ground state (10 atoms, 75 k-points, further k-points of its own for the field's response): 27 s on 16 vCPUs (AMD EPYC).", "phono3py and FourPhonon, phonon Boltzmann transport with three-phonon scattering and randomly sampled four-phonon processes, after a fit of force constants to given forces (10 atoms, 810 three-phonon q-points): 3.1 min on 16 vCPUs (AMD EPYC).", "Together these used 6.8 vCPU-hours."]}}